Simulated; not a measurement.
{"formula": "Y3Ag4Ge2Si2", "space_group": "Immm", "property": "plasma frequency and Fermi velocity", "method": {"name": "r²SCAN", "program": "The DFT code and BoltzTraP2 26.3.1", "known_error": "In our tests on 28 metals, its plasma frequencies missed the measured ones by 13% in the median and were mostly too high, most of all in the magnets Fe and FeSn, at 1.7 and 2.6 times the measured."}, "notes": ["BoltzTraP2 interpolated the bands from 1173 irreducible k-points. The sums over the Fermi surface are at 300 K, without spin–orbit coupling. The plasma frequency is Drude's, unscreened. All electrons are taken to have one mean free path λ, which isn't calculated. Correlations that make electrons heavier are left out."], "values": {"plasma_frequency_eV": 2.96, "rms_fermi_velocity_1e5_m_per_s": 5.67, "resistivity_times_mean_free_path_1e-16_ohm_m2": 34.6, "lowest_plasma_frequency_eV": 2.05, "highest_plasma_frequency_eV": 3.74, "resistivity_times_mean_free_path_along_best_axis_1e-16_ohm_m2": 24.7, "resistivity_times_mean_free_path_along_worst_axis_1e-16_ohm_m2": 68.3}, "structure": {"cell": {"a": 4.274, "b": 7.036, "c": 14.333}, "sites": [["Y", "2a", 0, 0, 0], ["Y", "4j", 0.5, 0, 0.3738], ["Ag", "8l", 0, 0.3029, 0.3263], ["Ge", "4h", 0, 0.1845, 0.5], ["Si", "4i", 0, 0, 0.2162]], "relaxed_in": "r²SCAN", "starting_structure": "a calculated one from the Open Quantum Materials Database"}, "ground_state": {"method": "r²SCAN", "program": "dft", "energy_above_hull_meV_per_atom": 23, "magnetic_order": "none"}, "notes_on_the_results": {"notes": ["The plasma frequency is 3.74 eV along a, 2.85 along b and 2.05 along c, with a root mean square of 2.96. On their own k-mesh, these sums have 0.20 states per eV and atom at the Fermi level.", "The resistivity times λ is 24.7 × 10⁻¹⁶ Ω m² along a, 31.7 along b and 68.3 along c, with a harmonic mean of 34.6."]}, "run_times": {"this_property": ["r²SCAN single point with band energies, 7 runs (11 atoms, 192 k-points): from 12 s (bands at 77 k-points) to 33 s (bands at 1,173 k-points) on 16 vCPUs (AMD EPYC), summing to 2.4 min.", "BoltzTraP2, band interpolation and Boltzmann transport, 4 runs (11 atoms, 4 bands): from 3 s (77 irreducible k-points) to 9 s (1,173 irreducible k-points) on 4 vCPUs (AMD EPYC), summing to 21 s.", "Together these used 39 vCPU-minutes."]}}